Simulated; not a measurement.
{"film": "amorphous TiSi₂O₆", "guest": "Sc", "charge": "+3", "method": "Plane-wave PAW DFT in our DFT code, at Γ, in fixed periodic cells with one added atom of the guest. Many starts were proposed by a learned potential, and r²SCAN found every structure here, with a cutoff of 330 eV, coarse grids and a held total spin. Energies are single points at those structures, with a free spin and the program's search for lower electronic states, in r²SCAN, r²SCAN+rVV10 and PBEsol at 570 eV, and in HSE06 and DD-PBE0 at 510 eV. (The cutoffs are smooth, and the program's warnings quote their upper ends, 10% higher.) Another method may prefer another site, spin or path than r²SCAN's. DD-PBE0 is PBE0 with 1/ε∞ of exact exchange, here 0.37. A full shell with a wide gap was tested for a magnetic state only in r²SCAN. There is no spin–orbit coupling, and no thermal or zero-point term. A cell's highest filled and lowest empty Kohn–Sham levels are given where they lie at the guest, shifted for its images, which can put them outside the gap.", "cells": "The film is modelled by 5 periodic cells, with no surface, which were chosen from 8 for a low energy and a wide gap. They were quenched from the melt, with springs to keep hot anions from pairing: 3 by the learned potential NEP89, under 1 GPa, at a median of about 10 K/ps and 2 by the learned potential PET-MAD-S 1.6 at a median of about 300 K/ps. The learned potential PET-MAD-S 1.6 then annealed each briefly and kept whichever of 210 or more local disturbances lowered it, and r²SCAN+rVV10 relaxed it to zero stress. This record uses 2 of them.", "check_against_measurements": "This film and charge haven't been checked. In the method's main check, which it missed, singly charged ions' barriers in SiO₂ and As₂Se₃ were about a quarter too low. Six looser comparisons were from 56% too low to 31% too high, and four disputed or doubtful measurements were missed by factors of 2 to 9.", "known_errors": "Cells' barriers scatter by a median 21% of their mean. A missed chain leaves a barrier too high, and a missed site too low. Searched twice as hard from another seed, 11 barriers under 2.8 eV moved by a mean of 7% (37% at worst). Higher ones are usually too high: 11 moved by a mean of 12% (39% at worst), mostly downwards. The RPA, at r²SCAN's structures, differed from 113 full shells' barriers by a mean of 4%, and VASP's r²SCAN from 14 barriers by 1%. In cells four times as large, 9 barriers at charge +1 moved by a mean of 1.4%, and 3 other saddles weren't found again. Real films have rarer and deeper traps, and other defects, than a few small cells do.", "film_alone": {"atoms_in_a_cell": {"O": 72, "Si": 24, "Ti": 12}, "density_g_per_cm3": 2.47, "r²SCAN_permittivity_at_Γ_as_a_median_of_three_cells": {"static": 5.7, "optical": 2.7}, "gap_at_Γ_eV": {"r²SCAN": 3.78, "r²SCAN+rVV10": 3.78, "PBEsol": 3.38, "HSE06": 5.08, "DD-PBE0": 7.1}}, "definitions": "A cell's barrier is the highest top on the lowest chain of hops found that takes the guest from its lowest site to a site at least 10 Å away, and counts from the lowest site. The search, in r²SCAN, pulled the guest from the low sites in many directions, ran elastic bands between some of them, converged the saddles that mattered, and relaxed to both sides of each. The other methods were run only at the first site and r²SCAN's one or two highest tops, so they can miss their own highest. It's that atom's own barrier, with no field and no other defect. The charge is the whole cell's, and the barrier has no correction for its images. The film's strain energy is that of its atoms as they stand, with the guest taken away, over the untouched film. Its lasting change compares the last site with the first, each emptied and relaxed. Two of the film's atoms count as bonded up to 0.33 Å over their covalent radii's sum, unless both are Si, Ge, B or P and they share two or more N, O or C neighbours. A bond is listed as broken or made only if their distance also changes by over 0.5 Å, and a metal's contacts with metals, Si or Ge aren't listed.", "this_charge's_mean_energy_over_the_stablest_at_mid-gap_eV": {"r²SCAN": 0.0, "HSE06": 0.0}, "mean_barrier_eV": {"r²SCAN": 2.48, "r²SCAN+rVV10": 2.5, "PBEsol": 2.29, "HSE06": 2.46, "DD-PBE0": 2.56}, "methods_spread_percent_of_r²SCAN's": 11, "methods_agree_on_the_cells'_order": true, "rates": {"about": "log₁₀ of the rate a second of such a move, from each method's mean barrier, with an assumed prefactor of 10¹³ a second, no field, and the film and the charge unchanged. An error of 0.2 eV is 1.5 powers of ten at 400 °C.", "100 °C": {"r²SCAN": -20.5, "r²SCAN+rVV10": -20.8, "PBEsol": -17.9, "HSE06": -20.2, "DD-PBE0": -21.6, "r²SCAN's_slowest_and_fastest_cells": [-25.4, -15.7]}, "400 °C": {"r²SCAN": -5.6, "r²SCAN+rVV10": -5.7, "PBEsol": -4.1, "HSE06": -5.4, "DD-PBE0": -6.2, "r²SCAN's_slowest_and_fastest_cells": [-8.3, -2.9]}}, "by_cell": {"cell 1": {"search": "9 paths that a learned potential proposed, 338 pulls and 12 bands met 168 sites and 44 converged saddles, in 13,532 force calls, of which the last 4,835 gained little or nothing.", "barrier_eV": {"r²SCAN": 2.84, "r²SCAN+rVV10": 2.87, "PBEsol": 2.58, "HSE06": 2.81, "DD-PBE0": 2.89}, "r²SCAN": {"lowest_site": {"film's_bonds_changed": {"broken": {"Ti–O": 2}, "made": {"Ti–O": 4}}, "neighbours_Å": "O 1.89, O 2.10, O 2.13, O 2.15, O 2.22", "guest's_Bader_charge_e": 2.13, "cell's_moment_μB": 0, "film's_strain_energy_eV": 5.19, "atoms_within_3.6_Å_of_the_guest_xyz": "O -1.83 -0.44 0.00; O 0.26 -0.93 1.86; O 1.36 1.09 1.21; O 0.80 -0.24 -1.98; O 0.34 -2.14 -0.49; Si 0.42 -1.85 -2.08; Si 1.11 0.16 2.81; Ti 0.13 -2.81 1.32; O -2.04 2.21 -1.19; Si -3.37 -0.46 0.51; O -1.01 -1.99 -2.79"}, "highest_top": {"distance_from_the_lowest_site_Å": 7.1, "film's_bonds_changed_since_then": {"broken": {"Ti–O": 4}, "made": {"Ti–O": 2}}, "neighbours_Å": "O 1.94, O 2.00, O 2.05, O 2.13, O 2.35, O 2.74", "guest's_Bader_charge_e": 2.1, "cell's_moment_μB": 0, "film's_strain_energy_eV": 5.45, "atoms_within_3.6_Å_of_the_guest_xyz": "O 0.10 -1.72 -0.88; O -1.28 0.95 -1.21; O 1.17 1.64 0.37; O -0.70 -1.30 1.53; O 1.59 -0.43 1.68; Ti 0.03 2.53 -1.02; O 0.96 1.35 -2.18; Ti -1.42 -2.48 0.22; Si 2.31 1.03 1.39; Si 0.65 -1.52 2.49; O -1.14 2.96 0.40; O -2.91 -1.63 -0.01; Ti -2.40 0.28 -2.61; Si 0.47 -3.10 -1.70"}, "hops": [{"top_eV": 2.15, "neighbours_at_the_top_Å": "O 1.87, O 2.02, O 2.03, O 2.39, O 2.50, O 2.69, O 2.91", "next_site_eV": 0.16, "neighbours_there_Å": "O 1.91, O 2.03, O 2.05, O 2.20, O 2.25, O 2.29", "guest_moves_Å": 3.3, "film's_largest_move_Å": 1.2, "lesser_sites_passed": 3}, {"top_eV": 2.47, "neighbours_at_the_top_Å": "O 2.01, O 2.08, O 2.09, O 2.23, O 2.23, O 2.82, O 2.89", "next_site_eV": 1.68, "neighbours_there_Å": "O 2.04, O 2.11, O 2.12, O 2.13, O 2.43, O 2.61", "guest_moves_Å": 3.0, "film's_largest_move_Å": 1.4, "lesser_sites_passed": 1}, {"top_eV": 2.57, "neighbours_at_the_top_Å": "O 2.06, O 2.11, O 2.16, O 2.30, O 2.30, O 2.40, O 2.58", "next_site_eV": 0.8, "neighbours_there_Å": "O 1.96, O 2.01, O 2.11, O 2.29, O 2.38, O 2.38", "guest_moves_Å": 3.3, "film's_largest_move_Å": 1.1, "lesser_sites_passed": 1}, {"top_eV": 1.86, "neighbours_at_the_top_Å": "O 1.88, O 2.01, O 2.16, O 2.18, O 2.88, O 2.96", "next_site_eV": 1.04, "neighbours_there_Å": "O 1.91, O 2.13, O 2.15, O 2.18, O 2.20, O 2.49", "guest_moves_Å": 2.2, "film's_largest_move_Å": 0.9, "lesser_sites_passed": 1}, {"top_eV": 2.84, "neighbours_at_the_top_Å": "O 1.94, O 2.00, O 2.05, O 2.13, O 2.35, O 2.74", "next_site_eV": 0.44, "neighbours_there_Å": "O 1.84, O 2.12, O 2.14, O 2.21, O 2.42, O 2.60", "guest_moves_Å": 4.9, "film's_largest_move_Å": 2.0, "lesser_sites_passed": 2}, {"top_eV": 2.49, "top_is": "a site with next to no barrier beside it", "neighbours_at_the_top_Å": "O 1.85, O 2.10, O 2.24, O 2.30, O 2.46", "next_site_eV": 2.49, "neighbours_there_Å": "O 1.85, O 2.10, O 2.24, O 2.30, O 2.46", "guest_moves_Å": 2.8, "film's_largest_move_Å": 1.1, "lesser_sites_passed": 2}], "film's_bonds_changed_at_the_end": {"broken": {"Si–O": 1, "Ti–O": 4}, "made": {"Ti–O": 3}}, "lasting_change_in_the_film_eV": 1.59}}, "cell 2": {"search": "5 paths that a learned potential proposed, 207 pulls and 8 bands met 138 sites and 30 converged saddles, in 9,075 force calls, of which the last 3,710 gained little or nothing.", "barrier_eV": {"r²SCAN": 2.12, "r²SCAN+rVV10": 2.13, "PBEsol": 1.99, "HSE06": 2.11, "DD-PBE0": 2.23}, "r²SCAN": {"lowest_site": {"film's_bonds_changed": {"broken": {"Ti–O": 1}, "made": {"Ti–O": 4}}, "neighbours_Å": "O 1.89, O 2.19, O 2.20, O 2.23, O 2.24, O 2.44", "guest's_Bader_charge_e": 2.13, "cell's_moment_μB": 0, "film's_strain_energy_eV": 6.5, "atoms_within_3.6_Å_of_the_guest_xyz": "O -0.20 1.13 -1.51; O -0.02 -2.05 -0.77; O -1.92 -1.00 0.37; O -0.14 -0.71 2.10; O 0.42 1.68 1.41; O 2.04 -0.65 -1.16; Si -1.70 -1.27 1.98; Si 1.40 -2.13 -1.53; Ti 1.16 0.55 2.86; Ti -1.90 -2.30 -1.15; O 2.61 -0.23 2.20; Si 0.03 3.26 1.07; Ti 0.22 2.80 -2.01"}, "highest_top": {"distance_from_the_lowest_site_Å": 3.7, "film's_bonds_changed_since_then": {"broken": {"Ti–O": 1}, "made": {"Ti–O": 1}}, "neighbours_Å": "O 1.91, O 2.07, O 2.15, O 2.23, O 2.74", "guest's_Bader_charge_e": 2.13, "cell's_moment_μB": 0, "film's_strain_energy_eV": 5.19, "atoms_within_3.6_Å_of_the_guest_xyz": "O -0.45 1.78 -0.53; O -2.06 -0.10 -0.24; O 1.59 -0.40 1.40; O -0.62 -1.50 1.53; Si -2.09 1.56 -0.71; O 0.70 1.95 1.79; Si 0.97 -1.92 1.73; O 1.37 -2.73 0.39; Si 1.83 0.95 2.40; O -0.27 0.49 -3.21; Ti 1.04 3.20 0.42; O 2.42 2.36 -0.37; Ti -2.38 -1.02 2.26"}, "hops": [{"top_eV": 1.48, "neighbours_at_the_top_Å": "O 2.09, O 2.09, O 2.13, O 2.24, O 2.31, O 2.45", "next_site_eV": 0.4, "neighbours_there_Å": "O 2.01, O 2.08, O 2.16, O 2.26, O 2.28, O 2.56", "guest_moves_Å": 0.3, "film's_largest_move_Å": 1.9, "lesser_sites_passed": 1}, {"top_eV": 1.63, "neighbours_at_the_top_Å": "O 1.86, O 2.02, O 2.13, O 2.25", "next_site_eV": 0.72, "neighbours_there_Å": "O 1.98, O 2.00, O 2.15, O 2.17, O 2.40", "guest_moves_Å": 3.3, "film's_largest_move_Å": 0.8, "lesser_sites_passed": 1}, {"top_eV": 2.12, "neighbours_at_the_top_Å": "O 1.91, O 2.07, O 2.15, O 2.23, O 2.74", "next_site_eV": 0.73, "neighbours_there_Å": "O 1.99, O 2.03, O 2.13, O 2.21, O 2.45", "guest_moves_Å": 5.9, "film's_largest_move_Å": 1.0, "lesser_sites_passed": 6}, {"top_eV": 1.29, "neighbours_at_the_top_Å": "O 1.89, O 2.05, O 2.27, O 2.28, O 2.45", "next_site_eV": 0.73, "neighbours_there_Å": "O 1.84, O 2.10, O 2.31, O 2.33, O 2.66", "guest_moves_Å": 0.4, "film's_largest_move_Å": 1.6, "lesser_sites_passed": 1}, {"top_eV": 1.08, "neighbours_at_the_top_Å": "O 1.81, O 2.10, O 2.21, O 2.53", "next_site_eV": 0.72, "neighbours_there_Å": "O 1.81, O 2.13, O 2.24, O 2.26, O 2.69", "guest_moves_Å": 2.4, "film's_largest_move_Å": 0.8, "lesser_sites_passed": 1}, {"top_eV": 1.62, "neighbours_at_the_top_Å": "O 1.82, O 2.11, O 2.31, O 2.32, O 2.56", "next_site_eV": 0.25, "neighbours_there_Å": "O 1.97, O 2.17, O 2.17, O 2.21, O 2.25, O 2.40", "guest_moves_Å": 3.5, "film's_largest_move_Å": 0.9, "lesser_sites_passed": 1}], "film's_bonds_changed_at_the_end": "none", "lasting_change_in_the_film_eV": 0.0}}}, "doubts": ["Some of these results are doubtful; see the notes after them."], "notes_on_the_results": {"doubts": ["In cell 1 the guest leaves the film damaged, so a lower way probably exists, which may be a collective one."]}, "run_times": ["further relaxations at one charge, in r²SCAN at the searches' cutoff, in our DFT code, 2 runs (109 atoms): 86 to 88 s each on one H100.", "a stretch of the search for hops, in r²SCAN at the searches' cutoff, in our DFT code, 4 runs (109 atoms): 344 to 995 s each on one H100.", "searches for saddles and their ends with a learned potential, and not DFT, 4 runs (109 atoms): 415 to 511 s each on one shared H100.", "saddles from proposed paths, in r²SCAN at the searches' cutoff, in our DFT code, 2 runs (109 atoms): 87 to 173 s each on one H100.", "bands that could complete a lower chain, in r²SCAN at the searches' cutoff, in our DFT code, 2 runs (109 atoms): 59 to 63 s each on one H100.", "single points in r²SCAN, with the search for lower states, in our DFT code, 8 runs (108 to 109 atoms): 182 to 640 s each on 8 vCPUs (AMD EPYC 9755).", "single points in r²SCAN, then r²SCAN+rVV10, then PBEsol, with the search for lower states, in our DFT code, 4 runs (109 atoms): 158 to 211 s each on 8 vCPUs (AMD EPYC 9755).", "single points in HSE06, then DD-PBE0, with the search for lower states, in our DFT code, 4 runs (109 atoms): 16 to 22 s each on one H100.", "relaxations of the film with the guest taken out, in r²SCAN at the searches' cutoff, in our DFT code, 2 runs (108 atoms): 367 to 540 s each on 4 vCPUs (AMD EPYC 9755)."]}